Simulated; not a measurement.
{"formula": "CuCo4GaS8", "space_group": "F-43m", "property": "electronic permittivity and Born charges", "method": {"name": "HSE06 perturbation theory, with the ions held, on the structure from r²SCAN", "program": "dft", "known_error": "In our tests of HSE06 on 19 crystals without moments, the electronic permittivity was typically 2% from the measured one, and at worst 35% too low."}, "notes": ["The indices and the reflectance, at normal incidence, hold well below the gap and above the vibrations, and the polarisability is by Clausius and Mossotti's relation.", "Tensors have x along a and y in the plane of a and b, and a Born tensor is that of the atom at its site's listed position, with a row for each direction of the field. An element's sites are numbered in the structure's order.", "The structure's stability wasn't tested in HSE06.", "The remaining notes are on the crystal's structure and ground state.", "r²SCAN puts Cu's and Ag's filled d levels too high, so such a compound's gap is typically 0.6 to 1.1 eV too narrow, and can close."], "caution": "Some of these results are doubtful; see the notes after them.", "values": {"electronic_permittivity": 10.1, "refractive_index": 3.18, "principal_refractive_indices": [3.178, 3.178, 3.178], "birefringence": 0.0, "reflectance_below_the_gap": 0.272, "electronic_polarisability_Å3_per_formula_unit": 38.9, "electronic_permittivity_tensor": [[10.1, 0, 0], [0, 10.1, 0], [0, 0, 10.1]], "born_charges_e": [{"site": "Cu", "mean": 0.18}, {"site": "Co", "mean": 0.69, "tensor": [[0.69, 0.52, 0.52], [0.52, 0.69, 0.52], [0.52, 0.52, 0.69]]}, {"site": "Ga", "mean": 2.64}, {"site": "S1", "mean": -1.14, "tensor": [[-1.14, -0.06, -0.06], [-0.06, -1.14, -0.06], [-0.06, -0.06, -1.14]]}, {"site": "S2", "mean": -0.25, "tensor": [[-0.25, 0.26, 0.26], [0.26, -0.25, 0.26], [0.26, 0.26, -0.25]]}]}, "structure": {"cell": {"a": 9.534}, "sites": [["Cu", "4a", 0, 0, 0], ["Co", "16e", 0.6277, 0.6277, 0.6277], ["Ga", "4c", 0.25, 0.25, 0.25], ["S", "16e", 0.3886, 0.3886, 0.3886], ["S", "16e", 0.8615, 0.8615, 0.8615]], "relaxed_in": "r²SCAN", "starting_structure": "a guess, made by putting other elements into another crystal's structure, and relaxing or resizing it with learned potentials"}, "ground_state": {"method": "r²SCAN", "program": "dft", "energy_above_hull_meV_per_atom": 0, "magnetic_order": "none"}, "notes_on_the_results": {"notes": ["Where the gap without exact exchange is narrow or closed, as it is here, HSE06's electronic permittivity can be far off."]}, "run_times": {"this_property": ["HSE06 single point (14 atoms, 4×4×4 k-mesh): 31 s on 16 vCPUs (Intel Xeon).", "HSE06 DFPT permittivity and Born charges with their ground state (14 atoms, 4×4×4 k-mesh, further k-points of its own for the field's response): 42 s on 32 vCPUs (AMD EPYC).", "Together these used 31 vCPU-minutes."]}}